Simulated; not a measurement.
{"material": "MoSTe on MoS₂", "family": "stacked monolayers of transition-metal dichalcogenides", "design": {"first": "MoS2", "second": "MoSTe"}, "what": "The band offsets of one monolayer on another. The barrier for an electron is the second sheet's conduction edge less the first's, and for a hole the first's valence edge less the second's. Where a sheet's two faces are of different elements, the one named last faces the other sheet. A polar sheet's free structure may be given either way up. No sheet's stability was tested. Structures are Cartesian, in Å.", "method": "Each free sheet is relaxed in r²SCAN+rVV10 within its structure type, after a rough relaxation in PBEsol. Its band edges against the vacuum are HSE06's, with r²SCAN's shift by spin–orbit coupling. A slightly strained common cell, relaxed in r²SCAN+rVV10, adds the dipole that joining makes. It stands for a twisted or incommensurate stack, on which the spacing and binding depend. The sheets' mixing of states and screening of each other are left out, as are excitons, and an alloy is one ordered cell. All is in VASP, without spin polarisation.", "check_against_measurements": {"summary": "Five measured barriers for electrons, all between dichalcogenides of Mo, W or Pt, were missed by 0.07 eV on average, and the difference between two that share a sheet by 0.13 eV, against 0.29 for predicting no change. Three are differences of excitons' energies that neglect their binding, so are probably too small (Baranowski 2017, Catanzaro 2023, Zhao 2024), one is converted from a valence offset (Li 2021, with Goryca 2019's gaps), and the only one from tunnelling spectra was missed by 0.26 eV (Zhang 2025). No polar sheet, no sheet of Zr, Hf or Pd, and no gap or binding energy was checked.", "properties": {"barrier for electrons": {"bar": "missed, with only five measured junctions and four independent changes, where it asks for six of each (their error in a change was 0.13 eV, against 0.29 for predicting none)", "least_change_taken_as_resolved": "0.3 eV"}}, "failed": {"barrier for holes": "an error in a change of 1.12 eV, against a bar of 0.35 and 1.07 for predicting no change, mostly through three doubtful measurements among nine"}}, "first": {"name": "MoS2", "formula": "MoS2", "structure_type": "trigonal prisms, like MoS₂", "edges_against_the_facing_vacuum_eV": {"r2SCAN": {"valence": -6.111, "conduction": -4.344}, "HSE06": {"valence": -6.361, "conduction": -4.207}, "HSE06_with_spin_orbit_shift": {"valence": -6.286, "conduction": -4.212}}, "edges_in_this_cell's_zone": ["K", "K"], "gap_eV": 2.074, "least_direct_gap_eV": 2.074, "vacuum_rise_from_far_to_facing_side_eV": 0.0, "before_relaxing": {"symbols": ["S", "Mo", "S"], "cell": [[3.1571, 0.0, 0.0], [-1.57855, 2.734129, 0.0], [0.0, 0.0, 17.153204]], "positions": [[-0.0, 1.822753, 7.0], [0.0, 0.0, 8.576602], [-0.0, 1.822753, 10.153204]]}, "relaxed": {"symbols": ["S", "Mo", "S"], "cell": [[3.174149, 0.0, 0.0], [-1.587075, 2.748894, 0.0], [0.0, 0.0, 17.111484]], "positions": [[-0.0, 1.832596, 7.0], [-0.0, 0.0, 8.555742], [-0.0, 1.832596, 10.111484]]}}, "second": {"name": "MoSTe", "formula": "MoTeS", "structure_type": "trigonal prisms, like MoS₂", "edges_against_the_facing_vacuum_eV": {"r2SCAN": {"valence": -4.525, "conduction": -3.407}, "HSE06": {"valence": -4.752, "conduction": -3.243}, "HSE06_with_spin_orbit_shift": {"valence": -4.738, "conduction": -3.248}}, "edges_in_this_cell's_zone": ["0.06 Å⁻¹ from Γ", "K"], "gap_eV": 1.49, "least_direct_gap_eV": 1.747, "vacuum_rise_from_far_to_facing_side_eV": -1.564, "before_relaxing": {"symbols": ["S", "Mo", "Te"], "cell": [[3.1571, 0.0, 0.0], [-1.57855, 2.734129, 0.0], [0.0, 0.0, 17.622371]], "positions": [[-0.0, 1.822753, 7.0], [0.0, 0.0, 8.576602], [-0.0, 1.822753, 10.622371]]}, "relaxed": {"symbols": ["S", "Mo", "Te"], "cell": [[3.353592, 0.0, 0.0], [-1.676796, 2.904296, 0.0], [0.0, 0.0, 17.358721]], "positions": [[-0.0, 1.936197, 7.0], [-0.0, 0.0, 8.468787], [-0.0, 1.936197, 10.358721]]}}, "alignment": "type II, with electrons in MoS₂ and holes in MoSTe, 0.68 eV apart", "barriers_from_first_into_second_eV": {"electron": 0.806, "hole": -1.39}, "stack": {"principal_strains": [[0.0076, 0.0076], [-0.0074, -0.0074]], "spacing_A": 3.664, "rigid_binding_meV_per_A2": 18.25, "rise_of_second_sheet_by_the_dipole_eV": -0.158, "before_relaxing": {"symbols": ["S", "Mo", "S", "S", "Mo", "S", "S", "Mo", "S", "S", "Mo", "S", "S", "Mo", "S", "S", "Mo", "S", "S", "Mo", "S", "S", "Mo", "S", "S", "Mo", "S", "S", "Mo", "S", "S", "Mo", "S", "S", "Mo", "S", "S", "Mo", "S", "S", "Mo", "Te", "S", "Mo", "Te", "S", "Mo", "Te", "S", "Mo", "Te", "S", "Mo", "Te", "S", "Mo", "Te", "S", "Mo", "Te", "S", "Mo", "Te", "S", "Mo", "Te", "S", "Mo", "Te", "S", "Mo", "Te", "S", "Mo", "Te"], "cell": [[11.531194, 0.0, 0.0], [-5.765597, 9.986306, 0.0], [0.0, 0.0, 23.962205]], "positions": [[-1.330523, 7.937833, 7.0], [-2.661045, 9.218129, 8.555742], [-1.330523, 7.937833, 10.111484], [1.774029, 7.169656, 7.0], [0.443507, 8.449951, 8.555742], [1.774029, 7.169656, 10.111484], [4.878582, 6.401478, 7.0], [3.548059, 7.681774, 8.555742], [4.878582, 6.401478, 10.111484], [7.983134, 5.633301, 7.0], [6.652612, 6.913597, 8.555742], [7.983134, 5.633301, 10.111484], [-0.443508, 4.865123, 7.0], [-1.77403, 6.145419, 8.555742], [-0.443508, 4.865123, 10.111484], [2.661044, 4.096946, 7.0], [1.330522, 5.377242, 8.555742], [2.661044, 4.096946, 10.111484], [5.765597, 3.328769, 7.0], [4.435075, 4.609064, 8.555742], [5.765597, 3.328769, 10.111484], [8.870149, 2.560591, 7.0], [7.539627, 3.840887, 8.555742], [8.870149, 2.560591, 10.111484], [0.443507, 1.792414, 7.0], [-0.887015, 3.07271, 8.555742], [0.443507, 1.792414, 10.111484], [3.548059, 1.024236, 7.0], [2.217537, 2.304532, 8.555742], [3.548059, 1.024236, 10.111484], [6.652612, 0.256059, 7.0], [5.32209, 1.536355, 8.555742], [6.652612, 0.256059, 10.111484], [3.991567, 9.474188, 7.0], [8.426642, 0.768177, 8.555742], [3.991567, 9.474188, 10.111484], [-4.435075, 8.70601, 7.0], [0.0, 0.0, 8.555742], [-4.435075, 8.70601, 10.111484], [7.997463, 0.17, 16.962205], [8.958396, 1.834384, 15.493418], [7.997463, 0.17, 13.603484], [5.114664, 5.163153, 16.962205], [6.075597, 6.827538, 15.493418], [5.114664, 5.163153, 13.603484], [5.114664, 1.834385, 16.962205], [6.075597, 3.498769, 15.493418], [5.114664, 1.834385, 13.603484], [-0.650933, 8.491922, 16.962205], [6.075597, 0.17, 15.493418], [-0.650933, 8.491922, 13.603484], [2.231866, 6.827538, 16.962205], [3.192798, 8.491922, 15.493418], [2.231866, 6.827538, 13.603484], [2.231866, 3.498769, 16.962205], [3.192798, 5.163153, 15.493418], [2.231866, 3.498769, 13.603484], [2.231866, 0.17, 16.962205], [3.192798, 1.834384, 15.493418], [2.231866, 0.17, 13.603484], [-0.650933, 5.163153, 16.962205], [0.31, 6.827538, 15.493418], [-0.650933, 5.163153, 13.603484], [-0.650933, 1.834385, 16.962205], [0.31, 3.498769, 15.493418], [-0.650933, 1.834385, 13.603484], [5.114664, 8.491922, 16.962205], [0.31, 0.17, 15.493418], [5.114664, 8.491922, 13.603484], [-3.533731, 6.827538, 16.962205], [-2.572799, 8.491922, 15.493418], [-3.533731, 6.827538, 13.603484], [7.997463, 3.498769, 16.962205], [-2.572799, 5.163153, 15.493418], [7.997463, 3.498769, 13.603484]]}, "relaxed": {"symbols": ["S", "Mo", "S", "S", "Mo", "S", "S", "Mo", "S", "S", "Mo", "S", "S", "Mo", "S", "S", "Mo", "S", "S", "Mo", "S", "S", "Mo", "S", "S", "Mo", "S", "S", "Mo", "S", "S", "Mo", "S", "S", "Mo", "S", "S", "Mo", "S", "S", "Mo", "Te", "S", "Mo", "Te", "S", "Mo", "Te", "S", "Mo", "Te", "S", "Mo", "Te", "S", "Mo", "Te", "S", "Mo", "Te", "S", "Mo", "Te", "S", "Mo", "Te", "S", "Mo", "Te", "S", "Mo", "Te", "S", "Mo", "Te"], "cell": [[11.531194, 0.0, 0.0], [-5.765597, 9.986306, 0.0], [0.0, 0.0, 24.138584]], "positions": [[-1.330375, 7.937883, 7.000357], [-2.661791, 9.218495, 8.549532], [-1.333652, 7.935635, 10.094338], [1.773805, 7.169297, 7.000125], [0.442021, 8.450435, 8.548179], [1.771265, 7.172535, 10.091927], [4.877856, 6.402218, 7.000611], [3.547915, 7.682284, 8.548881], [4.878803, 6.403121, 10.098482], [7.983231, 5.63447, 7.000614], [6.652863, 6.913588, 8.550045], [7.983993, 5.629505, 10.098414], [-0.443761, 4.865378, 7.0], [-1.774462, 6.144542, 8.548027], [-0.441514, 4.86244, 10.090538], [2.660038, 4.096569, 7.000279], [1.330882, 5.377608, 8.547055], [2.663682, 4.100347, 10.09463], [5.76559, 3.328864, 7.001003], [4.43591, 4.610093, 8.548743], [5.766625, 3.329176, 10.099873], [8.871114, 2.560826, 7.000699], [7.540278, 3.840134, 8.54918], [8.870731, 2.557525, 10.099671], [0.443811, 1.791913, 7.000513], [-0.88668, 3.071495, 8.54818], [0.445488, 1.793315, 10.09562], [3.547724, 1.023269, 7.000756], [2.218151, 2.304993, 8.549034], [3.548413, 1.026142, 10.100091], [6.653373, 0.25535, 7.000781], [5.321694, 1.536657, 8.549381], [6.649239, 0.256323, 10.100163], [3.991733, 9.474522, 7.00073], [8.426083, 0.767634, 8.549639], [3.989935, 9.474002, 10.097742], [-4.435649, 8.705902, 7.000761], [-1e-05, -0.000257, 8.550045], [-4.434253, 8.705963, 10.098129], [7.997519, 0.170086, 17.13828], [8.957992, 1.83502, 15.66205], [7.998995, 0.170724, 13.759077], [5.114407, 5.163325, 17.138316], [6.075488, 6.82743, 15.661528], [5.115054, 5.160236, 13.759627], [5.114385, 1.834336, 17.138165], [6.075283, 3.498404, 15.662019], [5.115724, 1.83375, 13.757817], [-0.651187, 8.49203, 17.138423], [6.076669, 0.170465, 15.662227], [-0.647448, 8.494174, 13.762], [2.231852, 6.827663, 17.138577], [3.193823, 8.492159, 15.662187], [2.234394, 6.82554, 13.764372], [2.231549, 3.498576, 17.138491], [3.19312, 5.161973, 15.662934], [2.230433, 3.496074, 13.763083], [2.23151, 0.169854, 17.138449], [3.192957, 1.833327, 15.662099], [2.232155, 0.170361, 13.759291], [-0.651264, 5.163288, 17.138584], [0.310635, 6.828061, 15.663541], [-0.651959, 5.165007, 13.765552], [-0.651106, 1.834319, 17.138443], [0.309272, 3.498388, 15.663132], [-0.653806, 1.835108, 13.760867], [5.114586, 8.492058, 17.138484], [0.309909, 0.169867, 15.661375], [5.115527, 8.490929, 13.759415], [-3.534159, 6.82784, 17.138461], [-2.572488, 8.492404, 15.6619], [-3.533105, 6.829464, 13.760425], [7.997162, 3.498989, 17.138238], [-2.573823, 5.163964, 15.662715], [7.995726, 3.500258, 13.758982]]}}, "run_times": ["r²SCAN+rVV10 relaxation of a free sheet in VASP, on 10×10 k-points, 2 runs (3 atoms): 214 to 472 s each on 16 vCPUs (AMD EPYC, Intel Xeon).", "r²SCAN and HSE06 bands of a free sheet in VASP, on 18×18 k-points, 2 runs (3 atoms): 207 to 262 s each on 16 vCPUs (AMD EPYC, Intel Xeon).", "r²SCAN bands of a free sheet with spin–orbit coupling in VASP, on 36×36 k-points, 2 runs (3 atoms): 238 to 470 s each on 16 vCPUs (AMD EPYC, Intel Xeon).", "r²SCAN+rVV10 search for the stack's spacing in VASP, on 2×2 k-points (75 atoms): 1,522 s on 60 vCPUs (Intel Xeon).", "r²SCAN+rVV10 relaxation of the stack in VASP, on 2×2 k-points (75 atoms): 1,659 s on 60 vCPUs (AMD EPYC).", "r²SCAN+rVV10 energy and dipole of the stack in VASP, on 2×2 k-points (75 atoms): 901 s on 60 vCPUs (Intel Xeon).", "r²SCAN+rVV10 energy and dipole of the stack's lower sheet in VASP, on 2×2 k-points (39 atoms): 547 s on 60 vCPUs (Intel Xeon).", "r²SCAN+rVV10 energy and dipole of the stack's upper sheet in VASP, on 2×2 k-points (36 atoms): 357 s on 60 vCPUs (AMD EPYC)."]}